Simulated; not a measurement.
{"formula": "C11H9N3O4", "space_group": "P2_1/m", "property": "band gap under pressure", "method": {"name": "r²SCAN+rVV10, from cells of slightly less and more volume with the shape and atoms relaxed, at 0 K", "program": "dft", "known_error": "In our tests of r²SCAN on nine mostly stiff crystals without moments, the gap's dE/d ln V was on average 1.0 eV from the measured one and its dE/dP 7 meV per GPa, though a soft crystal's error per GPa can be many times that."}, "notes": ["Its molecules, chains or layers are only weakly bound to one another, so the modulus, and any slope per GPa, is rough.", "The remaining notes are on the crystal's structure and ground state.", "The gap in r²SCAN+rVV10 is typically 20 to 30% too narrow, by our tests."], "caution": "Some of these results are doubtful; see the notes after them.", "structure": {"cell": {"a": 9.16, "b": 6.498, "c": 9.49, "beta": 117.5}, "sites": [["C", "2e", 0.0355, 0.25, 0.1592], ["C", "2e", 0.0838, 0.25, 0.028], ["C", "2e", 0.1101, 0.25, 0.4222], ["C", "2e", 0.4225, 0.25, 0.8333], ["C", "2e", 0.8704, 0.25, 0.1258], ["C", "2e", 0.8995, 0.25, 0.5233], ["C", "2e", 0.9447, 0.25, 0.3889], ["C", "4f", 0.4412, 0.5691, 0.2917], ["C", "4f", 0.4689, 0.0651, 0.7916], ["H", "2e", 0.2054, 0.25, 0.5442], ["H", "2e", 0.3488, 0.25, 0.8958], ["H", "2e", 0.6713, 0.25, 0.6063], ["H", "2e", 0.7742, 0.25, 0.004], ["H", "2e", 0.9879, 0.25, 0.7926], ["H", "4f", 0.3965, 0.067, 0.3251], ["H", "4f", 0.4315, 0.5809, 0.8189], ["O", "2e", 0.0206, 0.25, 0.6612], ["O", "2e", 0.2273, 0.25, 0.054], ["O", "2e", 0.7501, 0.25, 0.4886], ["O", "2e", 0.9555, 0.25, 0.8871], ["N", "2e", 0.1562, 0.25, 0.3084], ["N", "2e", 0.6, 0.25, 0.6686], ["N", "2e", 0.8247, 0.25, 0.2397]], "relaxed_in": "r²SCAN+rVV10", "starting_structure": "a measured one from the Crystallography Open Database"}, "values": {"gap_slope_with_pressure_meV_per_GPa": -53.6, "gap_slope_with_log_volume_eV": 0.92, "least_direct_gap_slope_with_log_volume_eV": 0.58, "hydrostatic_bulk_modulus_GPa": 17.2}, "ground_state": {"method": "r²SCAN+rVV10", "program": "dft", "energy_above_hull_meV_per_atom": 232, "band_gap_eV": 2.72, "magnetic_order": "none"}, "notes_on_the_results": {"notes": ["With 2% less and more volume (steps of 0.02 in ln V), and the shape and atoms relaxed, the pressure changes by +0.37 and −0.32 GPa, which is a bulk modulus of 17.2 GPa. Each 1% of volume changes a by 0.23%, b by 0.50% and c by 0.09%, and the angles too.", "The r²SCAN+rVV10 gap changes by −20 meV when squeezed and by +17 meV when stretched, so dE/d ln V is 0.92 eV and dE/dP is −53.6 meV per GPa.", "The least direct gap changes by −13 meV when squeezed and by +11 meV when stretched, so its dE/d ln V is 0.58 eV and its dE/dP is −33.6 meV per GPa.", "A slope of under 1 eV in the volume is within the method's error, so even its sign is unsure.", "The remaining notes are on the crystal's structure and ground state.", "Its volume ends 6% smaller than in the measured structure from which it began. The calculation leaves out thermal and zero-point expansion."]}, "run_times": {"this_property": ["r²SCAN+rVV10 relaxation in a fixed cell, 9 runs (54 atoms, 80 k-points): from 21 s (4 steps) to 2.0 min (9 steps) on 16 vCPUs, summing to 8.4 min.", "r²SCAN+rVV10 single point with band energies, 3 runs (54 atoms, 24 k-points, bands at 38 k-points): 12 to 21 s each on 16 vCPUs (Intel Xeon), summing to 51 s.", "Together these used 2.5 vCPU-hours."]}}